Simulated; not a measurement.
{"formula": "SrLaMnFeO6", "space_group": "Pmma", "property": "effective masses", "method": {"name": "r²SCAN+U without spin–orbit coupling or phonons, as the bare bands' conductivity masses, averaged over each edge's carriers at 300 K", "program": "The DFT code and BoltzTraP2 26.3.1", "known_error": "We have no test on magnets, whose masses depend strongly on the functional and the U."}, "notes": ["A carrier's mass is the harmonic mean over directions.", "The distance to the next band is the least at one k-point, among the states within 0.1 eV of the edge.", "The moments are held in their order, which a real crystal may have lost at 300 K. Another order, even of nearly the same energy, can halve or double a heavy mass.", "These masses can depend strongly on the U, and with the same U two codes differed by a quarter in one of our tests. Real carriers in such a crystal may hop as small polarons, which are left out.", "Coordinates of k are in the reciprocal axes of the conventional cell.", "The remaining notes are on the crystal's structure and ground state.", "In our tests on oxides, the gap in r²SCAN with a U missed measured ones by 0.5 eV on average, and was about as often too wide as too narrow.", "r²SCAN+U can choose the wrong magnetic order, or give one to a crystal that really has none."], "caution": "Some of these results are doubtful; see the notes after them.", "structure": {"cell": {"a": 5.488, "b": 7.683, "c": 10.99}, "sites": [["Sr", "2e", 0.25, 0, 0.1182], ["Sr", "2f", 0.25, 0.5, 0.122], ["La", "2e", 0.25, 0, 0.6288], ["La", "2f", 0.25, 0.5, 0.6297], ["Mn", "4k", 0.25, 0.2535, 0.8776], ["Fe", "4k", 0.25, 0.2468, 0.3727], ["O", "2e", 0.25, 0, 0.3451], ["O", "2e", 0.25, 0, 0.8526], ["O", "2f", 0.25, 0.5, 0.4018], ["O", "2f", 0.25, 0.5, 0.8954], ["O", "4g", 0, 0.2316, 0], ["O", "4h", 0, 0.2178, 0.5], ["O", "8l", 0.0168, 0.2749, 0.7519]], "relaxed_in": "r²SCAN+U (U = 1.7 eV on Mn and 2.5 eV on Fe)", "starting_structure": "a calculated one from the Materials Project"}, "values": {"electron_mass_mₑ": 0.73, "electron_masses_by_direction_mₑ": {"along b": 0.26, "along a": 3.3, "along c": 27}, "electron_density_of_states_mass_mₑ": 1.9, "effective_density_of_conduction_states_at_300_K_per_cm3": 6.7e+19, "conduction_bottom_at": "Γ", "distance_to_the_next_conduction_band_of_its_spin_eV": 0.16, "hole_mass_mₑ": 1.2, "hole_masses_by_direction_mₑ": {"along b": 0.53, "along a": 2.7, "along c": 4.6}, "hole_density_of_states_mass_mₑ": 2.0, "effective_density_of_valence_states_at_300_K_per_cm3": 7.2e+19, "valence_top_at": "zone-boundary point k = (0, 0.5, 0.5)", "distance_to_the_next_valence_band_of_its_spin_eV": 0.04}, "ground_state": {"method": "r²SCAN+U", "program": "dft", "energy_above_hull_meV_per_atom": 20, "magnetic_order": "antiferromagnetic"}, "notes_on_the_results": {"notes": ["The gap of these bands, 1.02 eV, is well under HSE06's, 1.92, but HSE06 can overstate the gaps of such compounds, so either may be the nearer.", "The remaining notes are on the crystal's structure and ground state.", "The crystal's relaxation began in space group P2/c with 40 atoms in the primitive cell, and ended within 0.03 Å of the higher symmetry of space group Pmma.", "The crystal lies 20 meV per atom above another structure of this formula, one from the Materials Project in space group Pc."]}, "run_times": {"this_property": ["r²SCAN+U single point with band energies, 6 runs (40 atoms, 96 k-points, spin-polarised): from 1.8 min (bands at 35 k-points) to 9.2 min (bands at 168 k-points) on 16 vCPUs (Intel Xeon), summing to 32 min.", "BoltzTraP2, band interpolation and Boltzmann transport (40 atoms, 12 bands, 668 irreducible k-points): 20 s on 4 vCPUs (AMD EPYC).", "Together these used 8.6 vCPU-hours."]}}